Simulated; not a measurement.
{"formula": "Li3Ag2SnBr8", "space_group": "R3m", "property": "relaxed structure and formation energy", "method": {"name": "r²SCAN+rVV10", "program": "dft"}, "notes": ["A learned potential took the relaxation's first steps, and DFT finished it. No distortion of lower symmetry was looked for, except any that an order of spins or orbitals brings, so the crystal may be unstable against one.", "The values with spin–orbit coupling rest on a further run, with no atom moved. All the others leave it out.", "The hull is built from a list of measured and predicted phases of these elements, in the same method. Most of those were relaxed by a learned potential and then loosely by DFT, which in a few left the potential's cell as it was.", "In our tests the cohesive energies of 22 transition metals missed by 0.4 eV per atom on average, and a compound carries its elements' errors in proportion.", "The states at the Fermi level are averaged over about 0.1 eV.", "A label such as Ag1 counts that element's sites, in the structure's order.", "The formation energy is relative to bcc Li, fcc Ag, grey Sn and solid Br₂.", "Our list of phases has no other structure of this formula, so none was compared."], "structure": {"cell": {"a": 8.39, "c": 18.328}, "sites": [["Li", "9b", 0.1429, 0.8571, 0], ["Ag", "3a", 0, 0, 0.1722], ["Ag", "3a", 0, 0, 0.7639], ["Sn", "3a", 0, 0, 0.6034], ["Br", "3a", 0, 0, 0.4625], ["Br", "3a", 0, 0, 0.9141], ["Br", "9b", 0.1446, 0.8554, 0.2698], ["Br", "9b", 0.1818, 0.8182, 0.7486]], "relaxed_in": "r²SCAN+rVV10", "before_relaxation": {"source": "a calculated one from the Alexandria database", "space_group": "R3m", "cell": {"a": 8.482, "c": 18.967}, "sites": [["Li", "9b", 0.1412, 0.8588, 0], ["Ag", "3a", 0, 0, 0.1727], ["Ag", "3a", 0, 0, 0.7684], ["Sn", "3a", 0, 0, 0.6042], ["Br", "3a", 0, 0, 0.4676], ["Br", "3a", 0, 0, 0.9161], ["Br", "9b", 0.1436, 0.8564, 0.2714], ["Br", "9b", 0.1822, 0.8178, 0.7479]]}}, "values": {"formation_energy_eV_per_atom": -1.016, "energy_above_hull_meV_per_atom": 82, "cohesive_energy_eV_per_atom": 2.91, "band_gap_eV": 0.0, "states_at_fermi_level_per_eV_per_atom": 0.18, "unenhanced_sommerfeld_coefficient_mJ_per_K2_per_mol_of_atoms": 0.42, "density_g_per_cm3": 4.43, "volume_Å3_per_atom": 26.61, "magnetic_order": "none", "formation_energy_with_spin_orbit_eV_per_atom": -1.012, "band_gap_with_spin_orbit_eV": 0.0, "states_at_fermi_level_with_spin_orbit_per_eV_per_atom": 0.18, "dimensions_of_bonding": 3, "is_polar": true, "nearest_neighbours_Å": {"Sn–Br": 2.58, "Li–Br": 2.61, "Ag–Br": 2.66}, "neighbours": {"Li": "5 Br (1 at 2.61, 2 at 2.62 and 2 at 2.76 Å) [LiBr₅ square pyramid]", "Ag1": "6 Br (3 at 2.75 and 3 at 2.76 Å) [AgBr₆ octahedron, angles 82 to 95°]", "Ag2": "4 Br (3 at 2.66 and 1 at 2.75 Å) and 1 Sn at 2.94 Å [AgBr₄, with angles of 96 and 119°]", "Sn": "4 Br (1 at 2.58 and 3 at 2.74 Å) and 1 Ag at 2.94 Å [SnBr₄, with angles of 90 and 120°]", "Br1": "1 Sn at 2.58 Å", "Br2": "3 Li at 2.61 Å and 1 Ag at 2.75 Å", "Br3": "1 Sn at 2.74 Å, 2 Li at 2.76 Å and 1 Ag at 2.76 Å", "Br4": "2 Li at 2.62 Å and 2 Ag at 2.66 and 2.75 Å"}, "shortest_distances_of_other_pairs_Å": {"Li–Li": 3.6, "Li–Ag": 3.78}, "lowest_mixture_of_other_formulas": [{"formula": "Li2SnBr6", "space_group": "P-31m", "share_of_atoms": 0.321, "formation_energy_eV_per_atom": -1.208, "structure_is_by_analogy": true}, {"formula": "AgBr", "space_group": "Fm-3m", "share_of_atoms": 0.286, "formation_energy_eV_per_atom": -0.436, "structure_is_from": "the Materials Project"}, {"formula": "LiBr", "space_group": "Fm-3m", "share_of_atoms": 0.286, "formation_energy_eV_per_atom": -1.736, "structure_is_from": "the Materials Project"}, {"formula": "SnBr2", "space_group": "Pnma", "share_of_atoms": 0.107, "formation_energy_eV_per_atom": -0.832, "structure_is_from": "the Materials Project"}], "energy_above_that_mixture_meV_per_atom": 82}, "notes_on_the_results": {"notes": ["Through its 5 Br, Li shares edges with 2 Li and 2 Ag, and corners with 2 Li (Li–Br–Li 121°), 3 Ag and 2 Sn. Through its 6 Br, Ag1 shares edges with 6 Li, and corners with 3 Ag (Ag–Br–Ag 137°) and 3 Sn. Through its 4 Br, Ag2 shares corners with 9 Li and 3 Ag (Ag–Br–Ag 137°). Through its 4 Br, Sn shares corners with 6 Li and 3 Ag.", "No lower state came from starting with parallel or opposed spins.", "Its Fermi level lies about 0.4 eV below a gap of about 2.0 eV, with 1 hole between them for every 14 atoms."], "on_the_method": {"known_error": "On compounds with a large volume per atom in our tests, it missed measured formation enthalpies by 0.06 eV per atom and volumes by 1.7% on average. Its competing phases and elements may have used any of our builds. Put on one zero, their energies agreed within 0.13 meV per atom in nine of ten, but about one magnetic run in fifty ended in another state."}}, "run_times": {"relaxation_and_ground_state": ["The learned potential PET-MAD, first guess at the structure, which DFT may not use (14 atoms): 13 s on 4 vCPUs (AMD EPYC).", "r²SCAN+rVV10 single point, 5 runs (14 atoms): from 12 s (4×4×4 k-mesh, light settings) to 49 s (3×3×3 k-mesh, spin-polarised) on 4 vCPUs (Intel Xeon), summing to 2.1 min.", "r²SCAN+rVV10 single point, 4 runs: from 12 s to 23 s (both of those: 28 atoms, 32 k-points, spin-polarised, light settings) on 16 vCPUs (Intel Xeon), summing to 59 s.", "r²SCAN+rVV10 relaxation (14 atoms, 98 k-points, 6 steps): 24 s on 16 vCPUs (Intel Xeon).", "r²SCAN+rVV10 single point with band energies (14 atoms, 5×5×5 k-mesh, bands at 91 k-points): 22 s on 16 vCPUs (Intel Xeon).", "r²SCAN+rVV10 single point with density of states (14 atoms, 4×4×4 k-mesh, 8×8×8 k-mesh for the density of states): 15 s on 16 vCPUs (Intel Xeon).", "r²SCAN+rVV10+SOC single point with density of states (14 atoms, 4×4×4 k-mesh, 8×8×8 k-mesh for the density of states): 87 s on 16 vCPUs (Intel Xeon).", "Together these used 64 vCPU-minutes."]}}